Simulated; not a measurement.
{"formula": "Sn2GeF8", "space_group": "C2/m", "property": "effective masses", "method": {"name": "r²SCAN+rVV10 without spin–orbit coupling or phonons, as the bare bands' conductivity masses, averaged over each edge's carriers at 300 K", "program": "The DFT code and BoltzTraP2 26.3.1", "known_error": "We have no test on bands as narrow as its holes', whose masses depend strongly on the functional, and whose real carriers often hop as small polarons, while in our tests the electrons' masses of 12 semiconductors were 8% off HSE06's."}, "notes": ["The layers lie in the ab plane.", "A carrier's mass is the harmonic mean over directions.", "The distance to the next band is the least at one k-point, among the states within 0.1 eV of the edge.", "Coordinates of k are in the reciprocal axes of the conventional cell.", "The remaining notes are on the crystal's structure and ground state.", "The gap of a halide in r²SCAN+rVV10 is typically 25 to 35% too narrow, by our tests."], "values": {"electron_mass_mₑ": 0.83, "electron_masses_by_direction_mₑ": {"along b": 0.48, "at 6° from [10−1]": 0.89, "at 26° from [101]": 2.3}, "electron_mass_within_layers_mₑ": 0.67, "electron_density_of_states_mass_mₑ": 1.7, "effective_density_of_conduction_states_at_300_K_per_cm3": 5.8e+19, "conduction_bottom_at": "near k = (0, 0.58, 0)", "distance_to_the_next_conduction_band_eV": 0.9, "hole_mass_mₑ": 3.0, "hole_masses_by_direction_mₑ": {"along b": 2.1, "at 27° from the normal to the ab plane": 2.6, "at 2° from [10−1]": 8.2}, "hole_mass_within_layers_mₑ": 3.0, "hole_density_of_states_mass_mₑ": 7.7, "effective_density_of_valence_states_at_300_K_per_cm3": 5.3e+20, "valence_top_at": "near k = (0.28, 0.43, −0.29)", "distance_to_the_next_valence_band_eV": 0.29}, "structure": {"cell": {"a": 9.406, "b": 7.13, "c": 5.32, "beta": 105.67}, "sites": [["Sn", "4i", 0.355, 0, 0.7097], ["Ge", "2a", 0, 0, 0], ["F", "4i", 0.1148, 0, 0.7795], ["F", "4i", 0.3999, 0, 0.1167], ["F", "8j", 0.1152, 0.1785, 0.1966]], "relaxed_in": "r²SCAN+rVV10", "starting_structure": "a calculated one from the Alexandria database"}, "ground_state": {"method": "r²SCAN+rVV10", "program": "dft", "energy_above_hull_meV_per_atom": 24, "magnetic_order": "none"}, "run_times": {"this_property": ["r²SCAN+rVV10 single point with band energies, 5 runs (11 atoms, 60 k-points): from 5 s (bands at 97 k-points) to 13 s (bands at 320 k-points) on 16 vCPUs (AMD EPYC), summing to 49 s.", "r²SCAN+rVV10 single point with band energies (11 atoms, 60 k-points, bands at 1 k-point): 10 s on 4 vCPUs (AMD EPYC).", "BoltzTraP2, band interpolation and Boltzmann transport (11 atoms, 3 bands, 608 irreducible k-points): 7 s on 4 vCPUs (AMD EPYC).", "Together these used 14 vCPU-minutes."]}}